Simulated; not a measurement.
{"formula": "Mo2Ni3Ir4", "space_group": "C2/m", "property": "Bader charges", "method": {"name": "r²SCAN, with Bader's analysis of the density", "program": "our DFT code", "known_error": "In our tests on over 100 crystals, our DFT code's and VASP's mean charges of an element differed by 0.01 e in the median, and by about 0.3 e at most, in perchlorates, where our DFT code's match a calculation with all the electrons."}, "notes": ["Sites are numbered by element in the order of the structure's list, and are given only where an element's atoms differ by 0.05 e or more.", "A Bader charge is not an oxidation state: in a salt it's usually smaller, and in an alloy it also counts how the atoms share the space.", "Our own script averages the atoms' charges, and gives any maximum of the density on a bond between two like atoms of a non-metal or metalloid to those atoms.", "Electrons between the atoms, as in an electride, count as an atom's unless the density has a maximum there.", "The values leave out spin–orbit coupling."], "caution": "The crystal's structure or ground state is in some doubt; see the notes after the results.", "values": {"mean_charges_e": {"Mo": 1.09, "Ni": 0.05, "Ir": -0.58}, "charges_of_unlike_sites_e": {"Ni1": 0.09, "Ni2": 0.03}, "mean_basin_volumes_Å3": {"Mo": 12.0, "Ni": 10.4, "Ir": 16.1}}, "structure": {"cell": {"a": 8.41, "b": 3.779, "c": 7.893, "beta": 107.45}, "sites": [["Mo", "4i", 0.3305, 0, 0.7747], ["Ni", "2a", 0, 0, 0], ["Ni", "4i", 0.3316, 0, 0.4466], ["Ir", "4i", 0.0054, 0, 0.3388], ["Ir", "4i", 0.3393, 0, 0.1123]], "relaxed_in": "r²SCAN", "starting_structure": "a calculated one from the Alexandria database"}, "ground_state": {"method": "r²SCAN", "program": "our DFT code", "energy_above_hull_meV_per_atom": 67, "magnetic_order": "ferromagnetic", "kind_of_order_is_decided_in_this_method": false}, "notes_on_the_results": {"notes": ["The remaining notes are on the crystal's structure and ground state.", "DFT often gives a metal weak moments that the real one lacks, so this one's may not be real.", "The moments vanish in a run with spin–orbit coupling, so the magnetic order that is given may exist only without it."]}, "run_times": {"this_property": ["Our DFT code, r²SCAN single point with Bader charges (9 atoms, 768 k-points, spin-polarised): 1.8 min on 16 vCPUs (AMD EPYC)."]}}